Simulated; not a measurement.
{"formula": "C14H20N2S2", "space_group": "P-1", "property": "electric field gradients and quadrupole couplings", "method": {"name": "r²SCAN+rVV10", "program": "dft", "known_error": "In our tests on 74 crystals, 83 quadrupole couplings of various elements lay typically 10% from the measured ones, and within 25% four times in five, though small ones can be far off."}, "notes": ["The gradients are for atoms at rest. Vzz is the tensor's principal value of largest size. A coupling is the size of eQVzz/h, for the isotope's tabulated quadrupole moment Q (Stone, IAEA, INDC(NDS)-0833, 2021). A site's number counts its element's sites in the structure's order.", "Our tests had no ²H, and no ¹⁴N in a molecule. Where water or a CH₃, NH₃ or NH₄ group turns, a measured coupling is an average, and can be far smaller.", "The remaining notes are on the crystal's structure and ground state.", "In a crystal of molecules, the gap in r²SCAN+rVV10 was typically 35 to 45% narrower than by G₀W₀ in our tests."], "caution": "Some of these results are doubtful; see the notes after them.", "structure": {"cell": {"a": 7.429, "b": 9.751, "c": 10.828, "alpha": 67.61, "beta": 71.03, "gamma": 75.79}, "sites": [["C", "2i", -0.0008, 0.1414, 0.3154], ["C", "2i", 0.0649, 0.2718, 0.4525], ["C", "2i", 0.1744, 0.3283, 0.9098], ["C", "2i", 0.1883, 0.4767, 0.8279], ["C", "2i", 0.2192, 0.2169, 0.8496], ["C", "2i", 0.2483, 0.5156, 0.684], ["C", "2i", 0.252, 0.6777, 0.5955], ["C", "2i", 0.2757, 0.5347, 0.2377], ["C", "2i", 0.2814, 0.2546, 0.7066], ["C", "2i", 0.2954, 0.4034, 0.6243], ["C", "2i", 0.3187, 0.8004, 0.077], ["C", "2i", 0.3137, 0.3724, 0.2427], ["C", "2i", 0.3413, 0.6371, 0.0892], ["C", "2i", 0.3416, 0.1118, 0.3881], ["H", "2i", 0.0083, 0.3851, 0.4556], ["H", "2i", 0.0451, 0.1938, 0.5587], ["H", "2i", 0.1227, 0.5692, 0.2788], ["H", "2i", 0.1273, 0.2977, 1.0215], ["H", "2i", 0.1522, 0.5638, 0.8748], ["H", "2i", 0.168, 0.8456, 0.1106], ["H", "2i", 0.204, 0.102, 0.9145], ["H", "2i", 0.2382, 0.3613, 0.1753], ["H", "2i", 0.2603, 0.6259, 0.0258], ["H", "2i", 0.3062, 0.6886, 0.4859], ["H", "2i", 0.3153, 0.169, 0.6584], ["H", "2i", 0.3154, 0.038, 0.4954], ["H", "2i", 0.342, 0.7309, 0.6208], ["H", "2i", 0.3406, 0.432, 0.5127], ["H", "2i", 0.3549, 0.5483, 0.3009], ["H", "2i", 0.3763, 0.8686, 0.9701], ["H", "2i", 0.3975, 0.8139, 0.1401], ["H", "2i", 0.4673, 0.3425, 0.1997], ["H", "2i", 0.4925, 0.5986, 0.0475], ["H", "2i", 0.4951, 0.1022, 0.3367], ["N", "2i", 0.0576, 0.762, 0.6146], ["N", "2i", 0.2646, 0.263, 0.3823], ["S", "2i", 0.1338, 0.8934, 0.7665], ["S", "2i", 0.2307, 0.0422, 0.2952]], "relaxed_in": "r²SCAN+rVV10", "starting_structure": "a measured one from the Crystallography Open Database"}, "values": {"sites": {"C1": {"Vzz_1e21_V_per_m2": 2.27, "asymmetry": 0.61}, "C2": {"Vzz_1e21_V_per_m2": 3.34, "asymmetry": 0.83}, "C3": {"Vzz_1e21_V_per_m2": 3.2, "asymmetry": 0.07}, "C4": {"Vzz_1e21_V_per_m2": 2.88, "asymmetry": 0.16}, "C5": {"Vzz_1e21_V_per_m2": 3.23, "asymmetry": 0.04}, "C6": {"Vzz_1e21_V_per_m2": 2.44, "asymmetry": 0.59}, "C7": {"Vzz_1e21_V_per_m2": 3.35, "asymmetry": 0.42}, "C8": {"Vzz_1e21_V_per_m2": 0.52, "asymmetry": 0.75}, "C9": {"Vzz_1e21_V_per_m2": 3.02, "asymmetry": 0.15}, "C10": {"Vzz_1e21_V_per_m2": 2.81, "asymmetry": 0.18}, "C11": {"Vzz_1e21_V_per_m2": 0.52, "asymmetry": 0.48}, "C12": {"Vzz_1e21_V_per_m2": 2.7, "asymmetry": 0.16}, "C13": {"Vzz_1e21_V_per_m2": 0.56, "asymmetry": 0.83}, "C14": {"Vzz_1e21_V_per_m2": -2.87, "asymmetry": 1.0}, "H1": {"Vzz_1e21_V_per_m2": 2.67, "asymmetry": 0.08, "isotope": "2H", "quadrupole_coupling_size_MHz": 0.185, "highest_NQR_line_MHz": 0.142}, "H2": {"Vzz_1e21_V_per_m2": 2.55, "asymmetry": 0.05, "isotope": "2H", "quadrupole_coupling_size_MHz": 0.176, "highest_NQR_line_MHz": 0.134}, "H3": {"Vzz_1e21_V_per_m2": 2.71, "asymmetry": 0.02, "isotope": "2H", "quadrupole_coupling_size_MHz": 0.187, "highest_NQR_line_MHz": 0.141}, "H4": {"Vzz_1e21_V_per_m2": 2.88, "asymmetry": 0.06, "isotope": "2H", "quadrupole_coupling_size_MHz": 0.199, "highest_NQR_line_MHz": 0.152}, "H5": {"Vzz_1e21_V_per_m2": 2.82, "asymmetry": 0.06, "isotope": "2H", "quadrupole_coupling_size_MHz": 0.195, "highest_NQR_line_MHz": 0.149}, "H6": {"Vzz_1e21_V_per_m2": 2.76, "asymmetry": 0.03, "isotope": "2H", "quadrupole_coupling_size_MHz": 0.191, "highest_NQR_line_MHz": 0.144}, "H7": {"Vzz_1e21_V_per_m2": 2.87, "asymmetry": 0.05, "isotope": "2H", "quadrupole_coupling_size_MHz": 0.198, "highest_NQR_line_MHz": 0.151}, "H8": {"Vzz_1e21_V_per_m2": 2.6, "asymmetry": 0.07, "isotope": "2H", "quadrupole_coupling_size_MHz": 0.18, "highest_NQR_line_MHz": 0.138}, "H9": {"Vzz_1e21_V_per_m2": 2.73, "asymmetry": 0.02, "isotope": "2H", "quadrupole_coupling_size_MHz": 0.189, "highest_NQR_line_MHz": 0.143}, "H10": {"Vzz_1e21_V_per_m2": 2.64, "asymmetry": 0.06, "isotope": "2H", "quadrupole_coupling_size_MHz": 0.183, "highest_NQR_line_MHz": 0.14}, "H11": {"Vzz_1e21_V_per_m2": 2.89, "asymmetry": 0.05, "isotope": "2H", "quadrupole_coupling_size_MHz": 0.2, "highest_NQR_line_MHz": 0.152}, "H12": {"Vzz_1e21_V_per_m2": 2.62, "asymmetry": 0.05, "isotope": "2H", "quadrupole_coupling_size_MHz": 0.181, "highest_NQR_line_MHz": 0.138}, "H13": {"Vzz_1e21_V_per_m2": 2.68, "asymmetry": 0.05, "isotope": "2H", "quadrupole_coupling_size_MHz": 0.185, "highest_NQR_line_MHz": 0.141}, "H14": {"Vzz_1e21_V_per_m2": 2.86, "asymmetry": 0.06, "isotope": "2H", "quadrupole_coupling_size_MHz": 0.198, "highest_NQR_line_MHz": 0.151}, "H15": {"Vzz_1e21_V_per_m2": 2.73, "asymmetry": 0.02, "isotope": "2H", "quadrupole_coupling_size_MHz": 0.189, "highest_NQR_line_MHz": 0.143}, "H16": {"Vzz_1e21_V_per_m2": 2.82, "asymmetry": 0.03, "isotope": "2H", "quadrupole_coupling_size_MHz": 0.195, "highest_NQR_line_MHz": 0.148}, "H17": {"Vzz_1e21_V_per_m2": 2.8, "asymmetry": 0.03, "isotope": "2H", "quadrupole_coupling_size_MHz": 0.194, "highest_NQR_line_MHz": 0.146}, "H18": {"Vzz_1e21_V_per_m2": 2.64, "asymmetry": 0.07, "isotope": "2H", "quadrupole_coupling_size_MHz": 0.183, "highest_NQR_line_MHz": 0.14}, "H19": {"Vzz_1e21_V_per_m2": 2.74, "asymmetry": 0.03, "isotope": "2H", "quadrupole_coupling_size_MHz": 0.189, "highest_NQR_line_MHz": 0.143}, "H20": {"Vzz_1e21_V_per_m2": 2.58, "asymmetry": 0.05, "isotope": "2H", "quadrupole_coupling_size_MHz": 0.178, "highest_NQR_line_MHz": 0.136}, "N1": {"Vzz_1e21_V_per_m2": -7.7, "asymmetry": 0.11, "Vzz_axis": "at 89° to its shortest bond (to C)", "isotope": "14N", "quadrupole_coupling_size_MHz": 3.81, "highest_NQR_line_MHz": 2.96}, "N2": {"Vzz_1e21_V_per_m2": -10.7, "asymmetry": 0.01, "Vzz_axis": "at 75° to its shortest bond (to C)", "isotope": "14N", "quadrupole_coupling_size_MHz": 5.31, "highest_NQR_line_MHz": 4.0}, "S1": {"Vzz_1e21_V_per_m2": 20.6, "asymmetry": 0.69, "isotope": "33S", "quadrupole_coupling_size_MHz": 34.5, "highest_NQR_line_MHz": 18.6}, "S2": {"Vzz_1e21_V_per_m2": -20.3, "asymmetry": 0.91, "isotope": "33S", "quadrupole_coupling_size_MHz": 34.0, "highest_NQR_line_MHz": 19.2}}}, "ground_state": {"method": "r²SCAN+rVV10", "program": "dft", "energy_above_hull_meV_per_atom": 142, "magnetic_order": "none"}, "notes_on_the_results": {"notes": ["By Löwdin's projections, N1's p orbital along the axis of Vzz holds 1.53 electrons, and the two across it 1.18 each on average; N2's p orbital along the axis of Vzz holds 1.67 electrons, and the two across it 1.13 each on average. These counts move charge from anions to cations, so they compare only between sites with like neighbours, and to about 0.03 electron. In our tests such counts followed large changes of a gradient, but not always those of about 10%.", "Where the asymmetry is near 1, Vzz's sign and axis say little.", "The remaining notes are on the crystal's structure and ground state.", "Its volume ends 7% smaller than in the measured structure from which it began. The calculation leaves out thermal and zero-point expansion."]}, "run_times": {"this_property": ["r²SCAN+rVV10 single point with electric field gradients (76 atoms, 72 k-points): 21 s on 16 vCPUs (AMD EPYC).", "r²SCAN+rVV10 single point (76 atoms, 72 k-points): 50 s on 16 vCPUs (AMD EPYC).", "Together these used 19 vCPU-minutes."]}}